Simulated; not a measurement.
{"series": "Core levels after adsorption of MoOCl4 on bare oxides", "what_changes": "the oxide", "about": "These values are gathered from the members' own records, and the series may have further members that aren't given here. A pair of members is compared in the methods that have both. The methods disagree on it if two put it in opposite orders, each by more than any stated margin, and it's otherwise too close to tell if one is within that margin. Signs are counted likewise. A percentage is null where the mean size is within the margin. Agreement between methods doesn't show that they're right.", "quantities": [{"quantity": "Cl 2p3/2 binding energy from the clean face's vacuum level, in eV", "methods_and_checks": ["Plane-wave PAW DFT in VASP 6.6.1, as the difference of total energies with and without a core hole, corrected on a surface for the hole's periodic images. Each functional takes the same structure, which r²SCAN+rVV10 in our DFT code relaxed, mostly from a learned potential's proposal. Each element's binding energies are tied to one measured line, so the functionals' agreement on their size shows little, and it's their changes between members that test them. The runs have a frozen core, and on our test molecules r²SCAN's 2p shifts of Al, Si, P and S were on average 6 to 7% larger than all-electron PySCF's, by up to 0.6 eV, and some metals' were off by as large a share or more. A small shift whose initial- and final-state parts nearly cancel can be off by a larger one. A member with unlike atoms of an element gives the sort that its note names. Unless the quantity names an element, that atom can be of another element from one member to the next, as the one that binds comes first. Outside metals each face has its own zero, its vacuum level, so a change of binding energy between faces includes that of their potentials, and spectra wouldn't show it as it stands. Members can differ in their site and coverage, and their own records have the known errors."], "members": [{"member": "bare α-Al₂O₃(0001)", "note": "2p3/2 of Cl in MoOCl4, bonded to Mo, and to Al of the surface; its own record has a doubt; its sort is unchecked against measurements", "r²SCAN": 204.45, "HSE06": 204.53, "PBEsol": 204.43}, {"member": "bare anatase TiO₂(101)", "note": "2p3/2 of Cl in MoOCl4, bonded to Mo, and to Ti of the surface; the mean of 1 at 203.34 and 1 at 204.10 in r²SCAN; its own record has a doubt; its sort is unchecked against measurements", "r²SCAN": 203.72, "HSE06": 203.81, "PBEsol": 203.72}, {"member": "bare monoclinic ZrO₂(-111)", "note": "2p3/2 of Cl in MoOCl4, bonded to Mo, and to Zr of the surface; the mean of 1 at 203.23 and 1 at 203.57 in r²SCAN; its own record has a doubt; its sort is unchecked against measurements", "r²SCAN": 203.4, "HSE06": 203.46, "PBEsol": 203.45}, {"member": "bare monoclinic HfO₂(-111)", "note": "2p3/2 of Cl in MoOCl4, bonded to Mo, and to Hf of the surface; the mean of 1 at 203.48 and 1 at 203.76 in r²SCAN; its sort is unchecked against measurements", "r²SCAN": 203.62, "HSE06": 203.67, "PBEsol": 203.66}], "agreement": {"margin": 0.1, "all methods": {"on_each_member's_sign": {"agree": 4, "disagree": 0}, "on_each_pair's_order": {"agree": 5, "disagree": 0, "too_close_to_tell": 1}}, "HSE06 against r²SCAN": {"on_each_member's_sign": {"agree": 4, "disagree": 0}, "on_each_pair's_order": {"agree": 5, "disagree": 0, "too_close_to_tell": 1}, "mean_difference": 0.07, "mean_absolute_difference_as_percent_of_the_mean_size": 0.0, "mean_absolute_difference_in_changes_between_members_as_percent_of_their_mean_size": 4.3}, "PBEsol against r²SCAN": {"on_each_member's_sign": {"agree": 4, "disagree": 0}, "on_each_pair's_order": {"agree": 5, "disagree": 0, "too_close_to_tell": 1}, "mean_difference": 0.0175, "mean_absolute_difference_as_percent_of_the_mean_size": 0.0, "mean_absolute_difference_in_changes_between_members_as_percent_of_their_mean_size": 7.7}}}, {"quantity": "shift from free MoOCl4's Cl bonded to Mo, in eV", "methods_and_checks": ["Plane-wave PAW DFT in VASP 6.6.1, as the difference of total energies with and without a core hole, corrected on a surface for the hole's periodic images. Each functional takes the same structure, which r²SCAN+rVV10 in our DFT code relaxed, mostly from a learned potential's proposal. Each element's binding energies are tied to one measured line, so the functionals' agreement on their size shows little, and it's their changes between members that test them. The runs have a frozen core, and on our test molecules r²SCAN's 2p shifts of Al, Si, P and S were on average 6 to 7% larger than all-electron PySCF's, by up to 0.6 eV, and some metals' were off by as large a share or more. A small shift whose initial- and final-state parts nearly cancel can be off by a larger one. A member with unlike atoms of an element gives the sort that its note names. Unless the quantity names an element, that atom can be of another element from one member to the next, as the one that binds comes first. Outside metals each face has its own zero, its vacuum level, so a change of binding energy between faces includes that of their potentials, and spectra wouldn't show it as it stands. Members can differ in their site and coverage, and their own records have the known errors."], "members": [{"member": "bare α-Al₂O₃(0001)", "note": "2p3/2 of Cl in MoOCl4, bonded to Mo, and to Al of the surface; counted from free MoOCl4's Cl bonded to Mo; its own record has a doubt; its sort is unchecked against measurements", "r²SCAN": -1.34, "HSE06": -1.31, "PBEsol": -1.38}, {"member": "bare anatase TiO₂(101)", "note": "2p3/2 of Cl in MoOCl4, bonded to Mo, and to Ti of the surface; the mean of 1 at -2.45 and 1 at -1.69 in r²SCAN; counted from free MoOCl4's Cl bonded to Mo; its own record has a doubt; its sort is unchecked against measurements", "r²SCAN": -2.07, "HSE06": -2.03, "PBEsol": -2.09}, {"member": "bare monoclinic ZrO₂(-111)", "note": "2p3/2 of Cl in MoOCl4, bonded to Mo, and to Zr of the surface; the mean of 1 at -2.56 and 1 at -2.22 in r²SCAN; counted from free MoOCl4's Cl bonded to Mo; its own record has a doubt; its sort is unchecked against measurements", "r²SCAN": -2.39, "HSE06": -2.38, "PBEsol": -2.37}, {"member": "bare monoclinic HfO₂(-111)", "note": "2p3/2 of Cl in MoOCl4, bonded to Mo, and to Hf of the surface; the mean of 1 at -2.31 and 1 at -2.03 in r²SCAN; counted from free MoOCl4's Cl bonded to Mo; its sort is unchecked against measurements", "r²SCAN": -2.17, "HSE06": -2.17, "PBEsol": -2.15}], "agreement": {"margin": 0.1, "all methods": {"on_each_member's_sign": {"agree": 4, "disagree": 0}, "on_each_pair's_order": {"agree": 5, "disagree": 0, "too_close_to_tell": 1}}, "HSE06 against r²SCAN": {"on_each_member's_sign": {"agree": 4, "disagree": 0}, "on_each_pair's_order": {"agree": 5, "disagree": 0, "too_close_to_tell": 1}, "mean_difference": 0.02, "mean_absolute_difference_as_percent_of_the_mean_size": 1.0, "mean_absolute_difference_in_changes_between_members_as_percent_of_their_mean_size": 4.3}, "PBEsol against r²SCAN": {"on_each_member's_sign": {"agree": 4, "disagree": 0}, "on_each_pair's_order": {"agree": 5, "disagree": 0, "too_close_to_tell": 1}, "mean_difference": -0.005, "mean_absolute_difference_as_percent_of_the_mean_size": 1.3, "mean_absolute_difference_in_changes_between_members_as_percent_of_their_mean_size": 6.8}}}, {"quantity": "O 1s binding energy from the clean face's vacuum level, in eV", "methods_and_checks": ["Plane-wave PAW DFT in VASP 6.6.1, as the difference of total energies with and without a core hole, corrected on a surface for the hole's periodic images. Each functional takes the same structure, which r²SCAN+rVV10 in our DFT code relaxed, mostly from a learned potential's proposal. Each element's binding energies are tied to one measured line, so the functionals' agreement on their size shows little, and it's their changes between members that test them. The runs have a frozen core, and on our test molecules r²SCAN's 2p shifts of Al, Si, P and S were on average 6 to 7% larger than all-electron PySCF's, by up to 0.6 eV, and some metals' were off by as large a share or more. A small shift whose initial- and final-state parts nearly cancel can be off by a larger one. A member with unlike atoms of an element gives the sort that its note names. Unless the quantity names an element, that atom can be of another element from one member to the next, as the one that binds comes first. Outside metals each face has its own zero, its vacuum level, so a change of binding energy between faces includes that of their potentials, and spectra wouldn't show it as it stands. Members can differ in their site and coverage, and their own records have the known errors."], "members": [{"member": "bare α-Al₂O₃(0001)", "note": "1s of O in MoOCl4, bonded to Mo, and to Al of the surface; its own record has a doubt; its sort is unchecked against measurements. Its energy was slow to settle, probably as electrons drifted into a level that the hole pulls down, so every functional's value may include some or all of that transfer. Its values, but for PBEsol's, are from a second start, which stops sooner, with less transfer of electrons, and where a transfer is real the first may be the better.", "HSE06": 537.55, "PBEsol": 537.31}, {"member": "bare anatase TiO₂(101)", "note": "1s of O in MoOCl4, bonded to Mo; its own record has a doubt; its sort is unchecked against measurements", "r²SCAN": 537.18, "HSE06": 537.4, "PBEsol": 537.12}, {"member": "bare monoclinic ZrO₂(-111)", "note": "1s of O in MoOCl4, bonded to Mo; its own record has a doubt; its sort is unchecked against measurements", "r²SCAN": 536.6, "HSE06": 536.79, "PBEsol": 536.6}, {"member": "bare monoclinic HfO₂(-111)", "note": "1s of O in MoOCl4, bonded to Mo; its own record has a doubt; its sort is unchecked against measurements. Its energy was slow to settle, probably as electrons drifted into a level that the hole pulls down, so every functional's value may include some or all of that transfer.", "r²SCAN": 536.79, "HSE06": 536.97, "PBEsol": 536.77}]}, {"quantity": "shift from free MoOCl4's O bonded to Mo, in eV", "methods_and_checks": ["Plane-wave PAW DFT in VASP 6.6.1, as the difference of total energies with and without a core hole, corrected on a surface for the hole's periodic images. Each functional takes the same structure, which r²SCAN+rVV10 in our DFT code relaxed, mostly from a learned potential's proposal. Each element's binding energies are tied to one measured line, so the functionals' agreement on their size shows little, and it's their changes between members that test them. The runs have a frozen core, and on our test molecules r²SCAN's 2p shifts of Al, Si, P and S were on average 6 to 7% larger than all-electron PySCF's, by up to 0.6 eV, and some metals' were off by as large a share or more. A small shift whose initial- and final-state parts nearly cancel can be off by a larger one. A member with unlike atoms of an element gives the sort that its note names. Unless the quantity names an element, that atom can be of another element from one member to the next, as the one that binds comes first. Outside metals each face has its own zero, its vacuum level, so a change of binding energy between faces includes that of their potentials, and spectra wouldn't show it as it stands. Members can differ in their site and coverage, and their own records have the known errors."], "members": [{"member": "bare α-Al₂O₃(0001)", "note": "1s of O in MoOCl4, bonded to Mo, and to Al of the surface; counted from free MoOCl4's O bonded to Mo; its own record has a doubt; its sort is unchecked against measurements. Its energy was slow to settle, probably as electrons drifted into a level that the hole pulls down, so every functional's value may include some or all of that transfer. Its values, but for PBEsol's, are from a second start, which stops sooner, with less transfer of electrons, and where a transfer is real the first may be the better.", "HSE06": -1.68, "PBEsol": -1.8}, {"member": "bare anatase TiO₂(101)", "note": "1s of O in MoOCl4, bonded to Mo; counted from free MoOCl4's O bonded to Mo; its own record has a doubt; its sort is unchecked against measurements", "r²SCAN": -1.94, "HSE06": -1.83, "PBEsol": -1.99}, {"member": "bare monoclinic ZrO₂(-111)", "note": "1s of O in MoOCl4, bonded to Mo; counted from free MoOCl4's O bonded to Mo; its own record has a doubt; its sort is unchecked against measurements", "r²SCAN": -2.52, "HSE06": -2.44, "PBEsol": -2.52}, {"member": "bare monoclinic HfO₂(-111)", "note": "1s of O in MoOCl4, bonded to Mo; counted from free MoOCl4's O bonded to Mo; its own record has a doubt; its sort is unchecked against measurements. Its energy was slow to settle, probably as electrons drifted into a level that the hole pulls down, so every functional's value may include some or all of that transfer.", "r²SCAN": -2.33, "HSE06": -2.26, "PBEsol": -2.34}]}, {"quantity": "shift from the substrate's own line, of a surface atom that the species has changed, in eV", "methods_and_checks": ["Plane-wave PAW DFT in VASP 6.6.1, as the difference of total energies with and without a core hole, corrected on a surface for the hole's periodic images. Each functional takes the same structure, which r²SCAN+rVV10 in our DFT code relaxed, mostly from a learned potential's proposal. Each element's binding energies are tied to one measured line, so the functionals' agreement on their size shows little, and it's their changes between members that test them. The runs have a frozen core, and on our test molecules r²SCAN's 2p shifts of Al, Si, P and S were on average 6 to 7% larger than all-electron PySCF's, by up to 0.6 eV, and some metals' were off by as large a share or more. A small shift whose initial- and final-state parts nearly cancel can be off by a larger one. A member with unlike atoms of an element gives the sort that its note names. Unless the quantity names an element, that atom can be of another element from one member to the next, as the one that binds comes first. Outside metals each face has its own zero, its vacuum level, so a change of binding energy between faces includes that of their potentials, and spectra wouldn't show it as it stands. Members can differ in their site and coverage, and their own records have the known errors."], "members": [{"member": "bare α-Al₂O₃(0001)", "note": "1s of surface O bonded to Al, and to Mo of the species; its own record has a doubt; its sort is unchecked against measurements. Its energy was slow to settle, probably as electrons drifted into a level that the hole pulls down, so every functional's value may include some or all of that transfer. Its values, but for PBEsol's, are from a second start, which stops sooner, with less transfer of electrons, and where a transfer is real the first may be the better.", "PBEsol": 1.38}, {"member": "bare anatase TiO₂(101)", "note": "2p3/2 of surface Ti bonded to 5 O, and to Cl of the species; its own record has a doubt; its sort is unchecked against measurements", "r²SCAN": -0.13, "HSE06": -0.15, "PBEsol": -0.13}, {"member": "bare monoclinic ZrO₂(-111)", "note": "3d5/2 of surface Zr bonded to 6 O, and to Cl of the species; its own record has a doubt; its sort is unchecked against measurements", "r²SCAN": 0.01, "HSE06": 0.03, "PBEsol": -0.01}, {"member": "bare monoclinic HfO₂(-111)", "note": "4f7/2 of surface Hf bonded to 6 O, and to Cl of the species; its sort is unchecked against measurements", "r²SCAN": 0.06, "HSE06": 0.08, "PBEsol": 0.03}]}, {"quantity": "Mo 3d5/2 binding energy from the clean face's vacuum level, in eV", "methods_and_checks": ["Plane-wave PAW DFT in VASP 6.6.1, as the difference of total energies with and without a core hole, corrected on a surface for the hole's periodic images. Each functional takes the same structure, which r²SCAN+rVV10 in our DFT code relaxed, mostly from a learned potential's proposal. Each element's binding energies are tied to one measured line, so the functionals' agreement on their size shows little, and it's their changes between members that test them. The runs have a frozen core, and on our test molecules r²SCAN's 2p shifts of Al, Si, P and S were on average 6 to 7% larger than all-electron PySCF's, by up to 0.6 eV, and some metals' were off by as large a share or more. A small shift whose initial- and final-state parts nearly cancel can be off by a larger one. A member with unlike atoms of an element gives the sort that its note names. Unless the quantity names an element, that atom can be of another element from one member to the next, as the one that binds comes first. Outside metals each face has its own zero, its vacuum level, so a change of binding energy between faces includes that of their potentials, and spectra wouldn't show it as it stands. Members can differ in their site and coverage, and their own records have the known errors."], "members": [{"member": "bare anatase TiO₂(101)", "note": "3d5/2 of Mo in MoOCl4, bonded to O and 4 Cl, and to O of the surface; its own record has a doubt; its sort is unchecked against measurements. Its energy was slow to settle, probably as electrons drifted into a level that the hole pulls down, so every functional's value may include some or all of that transfer.", "r²SCAN": 238.32, "HSE06": 239.22, "PBEsol": 237.73}, {"member": "bare monoclinic ZrO₂(-111)", "note": "3d5/2 of Mo in MoOCl4, bonded to O and 4 Cl, and to O of the surface; its own record has a doubt; its sort is unchecked against measurements. Its energy was slow to settle, probably as electrons drifted into a level that the hole pulls down, so every functional's value may include some or all of that transfer.", "r²SCAN": 237.74, "HSE06": 238.6, "PBEsol": 237.19}, {"member": "bare monoclinic HfO₂(-111)", "note": "3d5/2 of Mo in MoOCl4, bonded to O and 4 Cl, and to O of the surface; its own record has a doubt; its sort is unchecked against measurements. Its energy was slow to settle, probably as electrons drifted into a level that the hole pulls down, so every functional's value may include some or all of that transfer. Its values, but for PBEsol's, are from a second start, which stops sooner, with less transfer of electrons, and where a transfer is real the first may be the better.", "r²SCAN": 237.92, "HSE06": 238.77, "PBEsol": 237.34}], "agreement": {"margin": 0.1, "all methods": {"on_each_member's_sign": {"agree": 3, "disagree": 0}, "on_each_pair's_order": {"agree": 3, "disagree": 0}}, "HSE06 against r²SCAN": {"on_each_member's_sign": {"agree": 3, "disagree": 0}, "on_each_pair's_order": {"agree": 3, "disagree": 0}, "mean_difference": 0.87, "mean_absolute_difference_as_percent_of_the_mean_size": 0.4, "mean_absolute_difference_in_changes_between_members_as_percent_of_their_mean_size": 8.6}, "PBEsol against r²SCAN": {"on_each_member's_sign": {"agree": 3, "disagree": 0}, "on_each_pair's_order": {"agree": 3, "disagree": 0}, "mean_difference": -0.573, "mean_absolute_difference_as_percent_of_the_mean_size": 0.2, "mean_absolute_difference_in_changes_between_members_as_percent_of_their_mean_size": 6.9}}}, {"quantity": "shift from free MoOCl4's Mo bonded to O and 4 Cl, in eV", "methods_and_checks": ["Plane-wave PAW DFT in VASP 6.6.1, as the difference of total energies with and without a core hole, corrected on a surface for the hole's periodic images. Each functional takes the same structure, which r²SCAN+rVV10 in our DFT code relaxed, mostly from a learned potential's proposal. Each element's binding energies are tied to one measured line, so the functionals' agreement on their size shows little, and it's their changes between members that test them. The runs have a frozen core, and on our test molecules r²SCAN's 2p shifts of Al, Si, P and S were on average 6 to 7% larger than all-electron PySCF's, by up to 0.6 eV, and some metals' were off by as large a share or more. A small shift whose initial- and final-state parts nearly cancel can be off by a larger one. A member with unlike atoms of an element gives the sort that its note names. Unless the quantity names an element, that atom can be of another element from one member to the next, as the one that binds comes first. Outside metals each face has its own zero, its vacuum level, so a change of binding energy between faces includes that of their potentials, and spectra wouldn't show it as it stands. Members can differ in their site and coverage, and their own records have the known errors."], "members": [{"member": "bare anatase TiO₂(101)", "note": "3d5/2 of Mo in MoOCl4, bonded to O and 4 Cl, and to O of the surface; counted from free MoOCl4's Mo bonded to O and 4 Cl; its own record has a doubt; its sort is unchecked against measurements. Its energy was slow to settle, probably as electrons drifted into a level that the hole pulls down, so every functional's value may include some or all of that transfer.", "HSE06": -1.57, "PBEsol": -1.8}, {"member": "bare monoclinic ZrO₂(-111)", "note": "3d5/2 of Mo in MoOCl4, bonded to O and 4 Cl, and to O of the surface; counted from free MoOCl4's Mo bonded to O and 4 Cl; its own record has a doubt; its sort is unchecked against measurements. Its energy was slow to settle, probably as electrons drifted into a level that the hole pulls down, so every functional's value may include some or all of that transfer.", "r²SCAN": -2.34, "HSE06": -2.18, "PBEsol": -2.34}, {"member": "bare monoclinic HfO₂(-111)", "note": "3d5/2 of Mo in MoOCl4, bonded to O and 4 Cl, and to O of the surface; counted from free MoOCl4's Mo bonded to O and 4 Cl; its own record has a doubt; its sort is unchecked against measurements. Its energy was slow to settle, probably as electrons drifted into a level that the hole pulls down, so every functional's value may include some or all of that transfer. Its values, but for PBEsol's, are from a second start, which stops sooner, with less transfer of electrons, and where a transfer is real the first may be the better.", "r²SCAN": -2.16, "HSE06": -2.02, "PBEsol": -2.19}]}]}